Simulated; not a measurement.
{"formula": "LaCuP", "space_group": "P-6m2", "property": "relaxed structure and formation energy", "method": {"name": "r²SCAN", "program": "dft", "known_error": "On compounds other than oxides and halides in our tests, it missed measured formation enthalpies by 0.06 eV per atom and volumes by 1.6% on average. Its competing phases and elements may have used any of our builds. Put on one zero, their energies agreed within 0.13 meV per atom in nine of ten, but about one magnetic run in fifty ended in another state."}, "notes": ["A learned potential took the relaxation's first steps, and DFT finished it. No distortion of lower symmetry was looked for, except any that an order of spins or orbitals brings, so the crystal may be unstable against one.", "The hull is built from a list of measured and predicted phases of these elements, in the same method. Most of those were relaxed by a learned potential and then loosely by DFT, which in a few left the potential's cell as it was.", "In our tests the cohesive energies of 22 transition metals missed by 0.4 eV per atom on average, and a compound carries its elements' errors in proportion.", "The states at the Fermi level are averaged over about 0.1 eV.", "The formation energy is relative to double hcp La, fcc Cu and black P (measured enthalpies usually start from red P or else from white P, which lies higher)."], "caution": "Some of these results are doubtful; see the notes after them.", "values": {"formation_energy_eV_per_atom": -1.114, "energy_above_hull_meV_per_atom": 101, "cohesive_energy_eV_per_atom": 4.85, "band_gap_eV": 0.0, "states_at_fermi_level_per_eV_per_atom": 0.66, "unenhanced_sommerfeld_coefficient_mJ_per_K2_per_mol_of_atoms": 1.55, "density_g_per_cm3": 6.43, "volume_Å3_per_atom": 20.1, "magnetic_order": "ferromagnetic", "kind_of_order_is_decided_in_this_method": false, "net_moment_μB_per_formula_unit": 0.63, "dimensions_of_bonding": 3, "is_polar": false, "nearest_neighbours_Å": {"Cu–P": 2.33, "La–P": 3.16}, "neighbours": {"La": "6 P at 3.16 Å, 6 Cu at 3.16 Å and 6 La at 4.03 Å [LaP₆ trigonal prism]", "Cu": "3 P at 2.33 Å and 6 La at 3.16 Å [CuP₃ trigonal plane]", "P": "3 Cu at 2.33 Å and 6 La at 3.16 Å [PCu₃La₆ tricapped trigonal prism]"}, "lowest_mixture_of_other_formulas": [{"formula": "LaP", "space_group": "Fm-3m", "share_of_atoms": 0.667, "formation_energy_eV_per_atom": -1.823, "structure_is_from": "the Materials Project"}, {"formula": "Cu", "share_of_atoms": 0.333}], "energy_above_that_mixture_meV_per_atom": 101}, "structure": {"cell": {"a": 4.032, "c": 4.282}, "sites": [["La", "1a", 0, 0, 0], ["Cu", "1d", "1/3", "2/3", 0.5], ["P", "1f", "2/3", "1/3", 0.5]], "relaxed_in": "r²SCAN", "before_relaxation": {"source": "a calculated one from the Alexandria database", "space_group": "P-6m2", "cell": {"a": 4.057, "c": 4.25}, "sites": [["La", "1a", 0, 0, 0], ["Cu", "1d", "1/3", "2/3", 0.5], ["P", "1f", "2/3", "1/3", 0.5]]}}, "notes_on_the_results": {"notes": ["Through its 6 P, La shares faces with 2 La, edges with 6 La and 6 Cu, and corners with 12 La (La–P–La 137°) and 6 Cu. Through its 3 P, Cu shares edges with 6 La, and corners with 6 La and 6 Cu (Cu–P–Cu 120°).", "Another structure of this formula, one from Alexandria in space group P6_3/mmc, lies 15 meV per atom below the crystal. That structure has a formation energy of −1.130 eV per atom and 20.0 Å³ per atom, and is listed with 6 atoms in its primitive cell. On its own mesh of k-points, that structure's gap is zero in r²SCAN.", "The magnetic order is undecided, since a rougher run with opposed spins, which are slight within the atomic spheres, ended near or below parallel spins and wasn't followed up. DFT often gives a metal weak moments that the real one lacks, so this one's may not be real."]}, "run_times": {"relaxation_and_ground_state": ["The learned potential PET-MAD, first guess at the structure, which DFT may not use (3 atoms): 11 s on 4 vCPUs (AMD EPYC).", "r²SCAN single point, 9 runs: from 6 s (3 atoms, 1,296 k-points, spin-polarised, light settings) to 59 s (6 atoms, 500 k-points, spin-polarised, light settings) on 4 vCPUs, summing to 3.1 min.", "r²SCAN single point, 2 runs (12 atoms, spin-polarised, light settings): 56 s (324 k-points) and 67 s (360 k-points) on 16 vCPUs (Intel Xeon).", "r²SCAN relaxation (3 atoms, 9×9×9 k-mesh, spin-polarised, 4 steps): 10 s on 4 vCPUs (AMD EPYC).", "r²SCAN relaxation, 2 runs (3 atoms, 4,624 k-points): 13 s (5 steps) and 17 s (spin-polarised, 4 steps) on 16 vCPUs (Intel Xeon).", "r²SCAN single point with band energies (3 atoms, 4,624 k-points, bands at 258 k-points, spin-polarised): 46 s on 4 vCPUs (Intel Xeon).", "Together these used 58 vCPU-minutes."]}}